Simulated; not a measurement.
{"formula": "MgCd7O8", "space_group": "P3m1", "property": "relaxed structure and formation energy", "method": {"name": "r²SCAN", "program": "dft", "known_error": "On oxides and halides in our tests, it missed measured formation enthalpies by 0.07 eV per atom and volumes by 1% on average. Its competing phases and elements may have used any of our builds. Put on one zero, their energies agreed within 0.13 meV per atom in nine of ten, but about one magnetic run in fifty ended in another state."}, "notes": ["A learned potential took the relaxation's first steps, and DFT finished it. No distortion of lower symmetry was looked for, except any that an order of spins or orbitals brings, so the crystal may be unstable against one.", "The hull is built from a list of measured and predicted phases of these elements, in the same method. Most of those were relaxed by a learned potential and then loosely by DFT, which in a few left the potential's cell as it was.", "A label such as Cd1 counts that element's sites, in the structure's order.", "The formation energy is relative to hcp Mg, hcp Cd and O₂ molecules.", "Our list of phases has no other structure of this formula, so none was compared.", "The gap of an oxide of Zn, Cd, In or tetravalent Sn in r²SCAN is often half the real one."], "caution": "Some of these results are doubtful; see the notes after them.", "structure": {"cell": {"a": 7.184, "c": 5.597}, "sites": [["Mg", "1a", 0, 0, 0], ["Cd", "1b", "1/3", "2/3", 0.4919], ["Cd", "3d", 0.5026, 0.4974, 0.9916], ["Cd", "3d", 0.8376, 0.1624, 0.498], ["O", "1a", 0, 0, 0.3512], ["O", "1b", "1/3", "2/3", 0.8873], ["O", "3d", 0.5019, 0.4981, 0.3877], ["O", "3d", 0.8464, 0.1536, 0.8947]], "relaxed_in": "r²SCAN", "before_relaxation": {"source": "a calculated one, made by putting other elements into a structure from the Materials Project or the Crystallography Open Database and relaxing it with the learned potential PET-OMat", "space_group": "P3m1", "cell": {"a": 7.24, "c": 5.781}, "sites": [["Mg", "1a", 0, 0, 0], ["Cd", "1b", "1/3", "2/3", 0.4943], ["Cd", "3d", 0.5024, 0.4976, 0.9943], ["Cd", "3d", 0.8374, 0.1626, 0.5005], ["O", "1a", 0, 0, 0.3457], ["O", "1b", "1/3", "2/3", 0.881], ["O", "3d", 0.5019, 0.4981, 0.3819], ["O", "3d", 0.8467, 0.1533, 0.8894]]}}, "values": {"formation_energy_eV_per_atom": -1.382, "energy_above_hull_meV_per_atom": 89, "cohesive_energy_eV_per_atom": 3.38, "band_gap_eV": 0.51, "density_g_per_cm3": 6.23, "volume_Å3_per_atom": 15.63, "magnetic_order": "none", "dimensions_of_bonding": 3, "is_polar": true, "nearest_neighbours_Å": {"Mg–O": 1.97, "Cd–O": 2.18}, "neighbours": {"Mg": "4 O (1 at 1.97 and 3 at 2.00 Å) [MgO₄ tetrahedron]", "Cd1, Cd2 and Cd3": "4 O at 2.18 to 2.22 Å [CdO₄ tetrahedron, angles 104 to 122°]", "O1 and O4": "1 Mg at 1.97 to 2.00 Å and 3 Cd at 2.18 to 2.22 Å", "O2 and O3": "4 Cd at 2.18 to 2.22 Å"}, "shortest_distances_of_other_pairs_Å": {"Mg–Cd": 3.44, "Cd–Cd": 3.46}, "lowest_mixture_of_other_formulas": [{"formula": "CdO", "space_group": "Fm-3m", "share_of_atoms": 0.875, "formation_energy_eV_per_atom": -1.257, "structure_is_from": "the Materials Project"}, {"formula": "MgO", "space_group": "Fm-3m", "share_of_atoms": 0.125, "formation_energy_eV_per_atom": -2.973, "structure_is_from": "the Materials Project"}], "energy_above_that_mixture_meV_per_atom": 89}, "notes_on_the_results": {"notes": ["Through its 4 O, Mg shares corners with 12 Cd. Through its 4 O, Cd1 shares corners with 12 Cd (Cd–O–Cd 105 to 111°). Through their 4 O, Cd2 and Cd3 each share corners with 2 Mg and 10 Cd (Cd–O–Cd 103 to 115°).", "No moments survive from a start with parallel spins.", "Whether the band gap is direct is left open, since the calculated cell is nearly 4 copies of a smaller one, whose bands it folds together."]}, "run_times": {"relaxation_and_ground_state": ["r²SCAN single point, 3 runs (16 atoms): from 19 s (60 k-points, spin-polarised) to 24 s (189 k-points) on 4 vCPUs, summing to 65 s.", "r²SCAN relaxation (16 atoms, 96 k-points, 5 steps): 29 s on 16 vCPUs (Intel Xeon).", "r²SCAN single point with band energies, 2 runs (16 atoms, 150 k-points): 22 s (bands at 3 k-points) and 45 s (bands at 69 k-points) on 4 vCPUs (Intel Xeon 6975P-C).", "Together these used 17 vCPU-minutes."]}}